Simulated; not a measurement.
{"reaction": "[Fe(H₂O)₆]²⁺ + F⁻ ⇌ [FeF(H₂O)₅]⁺ + H₂O", "what": "Binding of F⁻, to give Fe(II) with 1 × fluoride, at a net charge of +1", "ligand": {"name": "fluoride", "as_a_neutral_molecule": "HF", "SMILES_without_its_movable_protons,_and_with_its_donors_numbered": "[F-:1]"}, "about": "An equilibrium in water at 25 °C and infinite dilution, of the sort that decides what wet etches, cleans and polishes dissolve and keep in solution. A complex here has one central atom, and is given in its lowest form found, with whatever number of bound waters that has. Ions and ligands are crossed to fill series, so many of these species would really precipitate, polymerise or react further, or form too slowly to be seen, and none of that is considered.", "series": ["Binding of F⁻, to give M(II) with 1 × fluoride, at a net charge of +1", "Binding of L, with a charge of −1, to give Fe(II) with 1 × L, at a net charge of +1", "Binding of F⁻, to give Fe(II) with n × fluoride, at a net charge of +2 − n"], "method": {"solvent": "There are two models of the water, both inside a continuum. The fuller one gives each solute 12 explicit outer waters, beyond any that are bound to its centre. The other has no outer waters. The continuum has no hydrogen bonds, and hydrates small or highly charged ions too weakly, so without outer waters a reaction that neutralises charge is often too favourable by many powers of ten.", "structures": "The learned potential OrbMol-v2, with a cheap continuum and corrections from DFT, searched the number of bound waters, the donors, the protons' places, the shape and the conformation. The lowest forms were then relaxed in B3LYP-D4 by PySCF, in C-PCM water with SMD's radii, with def2-SVP on H to F, def2-TZVP on heavier atoms (less the main groups' f functions), and diffuse functions on N, chalcogens and halogens. They were ranked by their free energy in ωB97M-V, the main method, less 8 kJ/mol for each bound water, which is our estimate of its gain from outer waters. The lowest was given outer waters, as were any close second and any likely form with one or two more bound waters, which may last only among outer ones. The lowest of those was then taken, by that method and the potential's vibrations, or by DFT's own where those were in doubt. It's used in every method. The model with no outer waters uses the form from which that cluster was begun, which needn't be its own lowest. Except under its clusters, a species is described below as it is with no outer waters.", "outer_waters": "The learned potential searched about 250 arrangements of the outer waters on that form, and B3LYP-D4 relaxed the whole of the likeliest cluster in which the solute keeps its protons and ligands. Its vibrations are from one-sided differences of DFT's forces, less the potential's estimate of their anharmonic error. A solute X has the chemical potential of X(H₂O)₁₂, less that of (H₂O)₁₂ at a twelfth of the liquid's concentration. One minimum so stands for the liquid's many arrangements. Bound waters may come off as it relaxes, which leaves more than 12 outer ones, and those further ones are subtracted at water's own chemical potential. The solute's conformation isn't searched again among the waters, so it may keep an inner hydrogen bond that they would really open. A free ligand, or an ion with only water's ligands, usually has the mean of two or three independent searches. Any CCSD(T) value with outer waters is ωB97M-V's, plus what CCSD(T) changes in the reaction without them, in which each proton is for this counted as H₃O⁺ less H₂O. There is none if a species has another form among the waters.", "free_energies": "All methods share the terms for nuclear motion: a rigid rotor with B3LYP-D4's unscaled harmonic vibrations, from differences of its forces, with Grimme's free-rotor entropy for modes under about 100 cm⁻¹. Small imaginary wavenumbers, which waters' nearly free turns often give, count as real. The terms include the spin's multiplicity and the symmetry number, which for a complex and its clusters is that of its donors on the nearest ideal polyhedron, halved if it's chiral and its ligand isn't. A linear complex has the whole molecule's, if that is larger. Other forms, conformers and orbital degeneracy aren't counted. Solutes are at 1 mol/L, and water is the pure liquid.", "energies": "Final energies are single points by PySCF, in the def2-TZVPD basis with density fitting, in SMD's continuum of water at 25 °C, with SMD18's radii for Br and I and at least 2 Å for each metal. Elements past Kr have def2's scalar-relativistic core potentials, and there is no other relativity, no spin–orbit coupling and no counterpoise correction. The second continuum is C-PCM, with 1.2 times the van der Waals radii (1.32 Å for H, and at least 2.4 Å for metals) and no surface tensions. The values in a vacuum are on the same structures. There most ions with two or more negative charges don't bind their last electrons, which only the basis holds in. Open shells are unrestricted. Several fillings of the centre's open shell were tried where its levels lie close.", "water": "With outer waters, a water molecule's chemical potential is the step from (H₂O)₁₂ to (H₂O)₁₃, by the means of about 16 searches of each. Without them, it's that of one molecule in the continuum, at 55.34 mol/L.", "properties": "Charges, spins and Wiberg's bond orders are of ωB97M-V's orbitals in SMD, in intrinsic atomic orbitals that are built on the free atoms' Hartree–Fock orbitals. The frontier levels are that calculation's too, where the lowest empty one is often a diffuse state, and the dipole is about the centre of mass.", "tests": "Of 464 species that were searched again with twice the starts, 13 came out over 14 kJ/mol lower with outer waters, which is 2.5 powers of ten in a constant, and 13 as much higher. The largest fall was 25 kJ/mol. Of 925 searches of outer waters on ions that had several, 1 ended over 25 kJ/mol above their middle one, or the lower of two. Such a stray is left out, but wouldn't be noticed in a complex with a ligand, which nearly always has only one. In 189 reactions with no outer waters, ωB97M-V/def2-QZVPPD was 2.9 kJ/mol from the main method on average (4.2% of their free energies' mean size). In 189 reactions with no outer waters, ωB97M-V by Psi4 was 0.9 kJ/mol from the main method on average (1.3% of their free energies' mean size).", "runs": "The runs below include those on rival forms, whose warnings needn't apply to the forms that are used."}, "results": [{"model": "with 12 outer waters", "equation": "[Fe(H₂O)₆]²⁺ + F⁻ ⇌ [FeF(H₂O)₅]⁺ + H₂O", "known_error": "Against 553 binding constants that were measured, or follow from measured constants, ωB97M-V's values with 12 outer waters were 2.5 powers of ten off on average (50% of their mean size), with a mean error of +1.8. The other methods' average misses were: PBE0-D3(BJ) 3.3, r²SCAN-D4 2.9, CCSD(T) 2.5 (on 131). Between like-charged cases that differ only in the ion or the ligand, the 2741 changes were off by 67% of their measured mean size, and 92% of the 1754 of a power of ten or more had the right sign. Within one oxidation state, the 2708 changes were off by 67% of their measured mean size, and 92% of the 1736 of a power of ten or more had the right sign. The check of ωB97M-V, whose marks were 2 powers of ten, 50% and 85%, was missed. For the 270 with a ligand that we class, like this one, as binding by one donor, the mean error was +0.3, with a standard deviation of 1.9. For the 137 with this case's charges, the mean error was +1.3, with a standard deviation of 2.0. For the 8 with this ion, the mean error was +4.6, with a standard deviation of 3.8. For the 44 with this ligand, the mean error was +0.1, with a standard deviation of 1.5.", "scatter": "Independent searches of one solute's outer waters scatter by about 6 kJ/mol, which here is a standard deviation of about 1.3 in the value.", "log₁₀ K of binding": {"ωB97M-V": 4.2, "PBE0-D3(BJ)": 3.7, "r²SCAN-D4": 4.5}, "agreement": "The 3 methods agree in sign, and span 0.8, or 19% of ωB97M-V's value. They share the structures and the model of the water, whose errors aren't in that spread."}, {"model": "with no outer waters", "equation": "[Fe(H₂O)₆]²⁺ + F⁻ ⇌ [FeF(H₂O)₅]⁺ + H₂O", "known_error": "Against 553 binding constants that were measured, or follow from measured constants, ωB97M-V's values with no outer waters were 9.3 powers of ten off on average (185% of their mean size), with a mean error of +9.3. The other methods' average misses were: PBE0-D3(BJ) 10.0, r²SCAN-D4 10.1, LC-ωPBE-D3(BJ) 10.4, CCSD(T) 9.1 (on 188). Between like-charged cases that differ only in the ion or the ligand, the 2741 changes were off by 121% of their measured mean size, and 93% of the 1754 of a power of ten or more had the right sign. Within one oxidation state, the 2708 changes were off by 120% of their measured mean size, and 93% of the 1736 of a power of ten or more had the right sign. The check of ωB97M-V, whose marks were 2 powers of ten, 50% and 85%, was missed. For the 270 with a ligand that we class, like this one, as binding by one donor, the mean error was +6.9, with a standard deviation of 5.1. For the 137 with this case's charges, the mean error was +7.7, with a standard deviation of 4.2. For the 8 with this ion, the mean error was +8.9, with a standard deviation of 8.7. For the 44 with this ligand, the mean error was +14.4, with a standard deviation of 3.7.", "log₁₀ K of binding": {"ωB97M-V": 15.6, "PBE0-D3(BJ)": 15.5, "r²SCAN-D4": 17.2, "LC-ωPBE-D3(BJ)": 14.8}, "agreement": "The 4 methods agree in sign, and span 2.4, or 15% of ωB97M-V's value. They share the structures and the model of the water, whose errors aren't in that spread.", "in_another_continuum": {"ωB97M-V in C-PCM": 16.9}}], "free_energy's_parts_kJ_per_mol": {"ωB97M-V energy in a vacuum": -862.6, "ωB97M-V SMD solvation": 782.4, "B3LYP-D4 nuclear motion, with spin and symmetry": -8.7, "total with no outer waters": -88.8, "ωB97M-V change to the model with outer waters": 64.8, "total with 12 outer waters": -24.1}, "species": [{"species": "[Fe(H₂O)₆]²⁺", "spin": "quintet", "spins_tried": ["quintet"], "ωB97M-V_⟨S²⟩": 6.005, "coordination_number": 6, "shape": "octahedral", "bonds_to_the_centre": [{"donor": "H₂O", "B3LYP-D4_lengths_Å": [2.141, 2.148, 2.154, 2.154, 2.155, 2.157], "ωB97M-V_bond_orders": [0.17, 0.17, 0.16, 0.16, 0.16, 0.16]}], "ωB97M-V_charges_e": {"Fe": 1.45, "H₂O, on average": 0.09}, "ωB97M-V_spin_on_the_centre": 3.8, "most_positive_proton": {"on": "O", "ωB97M-V_charge_e": 0.437, "B3LYP-D4_bond_length_Å": 0.971}, "ωB97M-V_levels_eV": {"highest filled": -8.986, "lowest empty": 0.289}, "ωB97M-V_dipole_D": 6.34, "ωB97M-V_SMD_solvation_energy_kJ_per_mol": -913.9, "B3LYP-D4_zero_point_energy_kJ_per_mol": 380.4, "symmetry_number": 24, "searched": {"relaxations by the learned potential": 264, "constitutions ranked by DFT": 10, "forms that DFT began to relax": 6}, "other_forms": [{"form": "[Fe(H₂O)₅]²⁺", "spin": "quintet", "shape": "trigonal bipyramidal", "donors": {"H₂O": 5}, "free_energy_above_it_with_no_outer_waters_kJ_per_mol": {"ωB97M-V": 20.1, "PBE0-D3(BJ)": 16.0, "r²SCAN-D4": 21.0, "LC-ωPBE-D3(BJ)": 14.2}}], "its_clusters_with_outer_waters": [{"hydrogen_bonds_given_to_the_outer_waters": 12, "hydrogen_bonds_taken_from_them": 2, "ωB97M-V_charge_on_them_e": 0.67, "B3LYP-D4_bonds_to_the_centre_Å": {"H₂O": [2.131, 2.146, 2.166, 2.175, 2.197, 2.209]}, "ωB97M-V_chemical_potential_less_that_with_no_outer_waters_kJ_per_mol": -25.3}, {"hydrogen_bonds_given_to_the_outer_waters": 11, "hydrogen_bonds_taken_from_them": 3, "ωB97M-V_charge_on_them_e": 0.6, "B3LYP-D4_bonds_to_the_centre_Å": {"H₂O": [2.154, 2.155, 2.157, 2.172, 2.178, 2.193]}, "ωB97M-V_chemical_potential_less_that_with_no_outer_waters_kJ_per_mol": -16.6}, {"hydrogen_bonds_given_to_the_outer_waters": 12, "hydrogen_bonds_taken_from_them": 3, "ωB97M-V_charge_on_them_e": 0.61, "B3LYP-D4_bonds_to_the_centre_Å": {"H₂O": [2.089, 2.152, 2.157, 2.18, 2.237, 2.241]}, "ωB97M-V_chemical_potential_less_that_with_no_outer_waters_kJ_per_mol": -15.1}]}, {"species": "F⁻", "spin": "singlet", "ωB97M-V_most_negative_donor's_charge_e": -1.0, "ωB97M-V_levels_eV": {"highest filled": -10.196, "lowest empty": 3.901}, "ωB97M-V_dipole_D": 0.0, "ωB97M-V_SMD_solvation_energy_kJ_per_mol": -358.7, "B3LYP-D4_zero_point_energy_kJ_per_mol": 0.0, "symmetry_number": 1, "its_clusters_with_outer_waters": [{"hydrogen_bonds_given_to_the_outer_waters": 0, "hydrogen_bonds_taken_from_them": 5, "ωB97M-V_charge_on_them_e": -0.36, "ωB97M-V_chemical_potential_less_that_with_no_outer_waters_kJ_per_mol": -73.5}, {"hydrogen_bonds_given_to_the_outer_waters": 0, "hydrogen_bonds_taken_from_them": 4, "ωB97M-V_charge_on_them_e": -0.35, "ωB97M-V_chemical_potential_less_that_with_no_outer_waters_kJ_per_mol": -68.4}, {"hydrogen_bonds_given_to_the_outer_waters": 0, "hydrogen_bonds_taken_from_them": 4, "ωB97M-V_charge_on_them_e": -0.33, "ωB97M-V_chemical_potential_less_that_with_no_outer_waters_kJ_per_mol": -70.5}]}, {"species": "[FeF(H₂O)₅]⁺", "spin": "quintet", "spins_tried": ["quintet"], "ωB97M-V_⟨S²⟩": 6.006, "coordination_number": 6, "shape": "octahedral", "opposite_each_other": ["F and H₂O", "H₂O and H₂O", "H₂O and H₂O"], "bonds_to_the_centre": [{"donor": "F", "B3LYP-D4_lengths_Å": [1.92], "ωB97M-V_bond_orders": [0.3]}, {"donor": "H₂O", "B3LYP-D4_lengths_Å": [2.195, 2.198, 2.208, 2.209, 2.211], "ωB97M-V_bond_orders": [0.14, 0.14, 0.14, 0.14, 0.14]}], "ωB97M-V_charges_e": {"Fe": 1.43, "F": -0.82, "H₂O, on average": 0.08}, "ωB97M-V_spin_on_the_centre": 3.77, "most_positive_proton": {"on": "O", "ωB97M-V_charge_e": 0.43, "B3LYP-D4_bond_length_Å": 0.971}, "ωB97M-V_levels_eV": {"highest filled": -8.481, "lowest empty": 0.401}, "ωB97M-V_dipole_D": 17.17, "ωB97M-V_SMD_solvation_energy_kJ_per_mol": -459.4, "B3LYP-D4_zero_point_energy_kJ_per_mol": 319.1, "symmetry_number": 4, "searched": {"relaxations by the learned potential": 264, "constitutions ranked by DFT": 13, "forms that DFT began to relax": 7}, "other_forms": [{"form": "[FeF(H₂O)₄]⁺", "spin": "quintet", "shape": "trigonal bipyramidal", "donors": {"F": 1, "H₂O": 4}, "free_energy_above_it_with_no_outer_waters_kJ_per_mol": {"ωB97M-V": 11.4, "PBE0-D3(BJ)": 7.3, "r²SCAN-D4": 11.6, "LC-ωPBE-D3(BJ)": 5.7}}], "B3LYP-D4_harmonic_wavenumbers_cm⁻¹": "27 51 85 87 90 97 98 113 131 135 138 141 152 162 213 225 277 282 303 326 341 344 356 380 457 469 494 502 503 516 1574 1580 1581 1583 1584 3752 3758 3758 3759 3760 3827 3832 3833 3834 3834", "B3LYP-D4_atoms_Å": "Fe 0.000 0.000 0.000; F -1.664 0.854 0.430; O -0.454 -0.041 -2.161; O 0.652 -0.075 2.108; O 1.112 1.874 -0.286; O -0.764 -2.047 0.202; O 1.916 -0.964 -0.535; H 0.200 0.388 -2.737; H -0.588 -0.922 -2.546; H 0.819 -0.961 2.469; H 1.438 0.445 2.341; H 1.560 1.990 -1.140; H 1.782 2.086 0.383; H -0.770 -2.610 -0.588; H -0.386 -2.598 0.907; H 2.029 -1.863 -0.184; H 2.704 -0.477 -0.244", "its_clusters_with_outer_waters": [{"hydrogen_bonds_given_to_the_outer_waters": 10, "hydrogen_bonds_taken_from_them": 6, "ωB97M-V_charge_on_them_e": 0.22, "B3LYP-D4_bonds_to_the_centre_Å": {"F": [2.03], "H₂O": [2.146, 2.147, 2.194, 2.203, 2.217]}, "ωB97M-V_chemical_potential_less_that_with_no_outer_waters_kJ_per_mol": -34.1}], "the_first_cluster's_B3LYP-D4_atoms_Å": "Fe 0.000 0.000 0.000; F -1.733 1.039 0.197; O -0.254 0.058 -2.201; O 0.586 0.011 2.064; O 1.177 1.858 -0.127; O -1.084 -1.829 0.300; O 1.795 -1.207 -0.369; H 0.006 0.945 -2.537; H 0.309 -0.617 -2.642; H 0.227 -0.686 2.648; H 0.556 0.885 2.505; H 0.890 2.389 -0.908; H 1.023 2.381 0.694; H -1.150 -2.493 -0.421; H -0.845 -2.284 1.138; H 1.697 -1.672 -1.235; H 2.588 -0.616 -0.450; O -2.399 2.832 -1.749; H -2.918 2.357 -2.439; H -2.224 2.164 -1.050; O -0.141 -2.568 2.763; H -0.455 -3.191 3.434; H 0.752 -2.887 2.474; O 1.068 -2.280 -2.760; H 0.243 -2.803 -2.615; H 1.549 -2.702 -3.487; O 0.175 2.752 -2.484; H -0.792 2.924 -2.311; H 0.461 3.384 -3.160; O 3.661 0.747 -0.515; H 4.232 0.825 0.265; H 2.881 1.320 -0.326; O 0.579 2.753 2.392; H 0.987 3.429 2.953; H -0.395 2.944 2.379; O -3.968 -0.330 -0.296; H -3.158 0.160 -0.018; H -4.008 -1.098 0.293; O 2.281 -3.060 1.638; H 2.400 -3.926 1.220; H 2.139 -2.431 0.891; O -1.376 -3.253 -2.047; H -1.802 -4.111 -2.190; H -2.004 -2.568 -2.387; O -2.095 2.921 2.030; H -2.036 2.188 1.369; H -2.622 2.563 2.760; O -3.825 1.421 -3.695; H -3.506 1.599 -4.592; H -3.493 0.518 -3.479; O -2.773 -0.963 -2.704; H -1.902 -0.526 -2.553; H -3.258 -0.822 -1.853"}], "run_times": ["a search by a learned potential (OrbMol-v2, with a cheap continuum), with single points by B3LYP-D4 in C-PCM water in PySCF, 3 runs (3 to 22 atoms): 18 to 228 s each on 8 vCPUs (AMD EPYC).", "relaxation of the likeliest forms by B3LYP-D4 in C-PCM water, in PySCF, 4 runs (14 to 22 atoms): 170 to 1,075 s each on 8 vCPUs (AMD EPYC).", "a search by a learned potential (OrbMol-v2, with a cheap continuum), with single points and forces by B3LYP-D4 in C-PCM water in PySCF, 2 runs (20 to 22 atoms): 222 to 293 s each on 8 vCPUs (AMD EPYC).", "relaxation of the likeliest forms by B3LYP-D4 in C-PCM water, in PySCF (3 atoms): 17 s on 4 vCPUs (AMD EPYC).", "vibrations by B3LYP-D4 in C-PCM water, in PySCF (3 atoms): 5 s on 4 vCPUs (AMD EPYC).", "def2-TZVPD single points in PySCF, in four functionals in SMD water, and in ωB97M-V also in C-PCM and a vacuum, 10 runs (1 to 19 atoms): 8 to 610 s each on 4 vCPUs (AMD EPYC).", "vibrations by B3LYP-D4 in C-PCM water, in PySCF, 5 runs (14 to 19 atoms): 144 to 326 s each on 16 vCPUs (AMD EPYC).", "a search of outer waters by a learned potential (OrbMol-v2, with a cheap continuum), 7 runs (37 to 55 atoms): 409 to 1,347 s each on 32 vCPUs (AMD EPYC, Intel Xeon).", "relaxation with outer waters by B3LYP-D4 in C-PCM water, in PySCF, 7 runs (37 to 55 atoms): 219 to 2,263 s each on 16 vCPUs (AMD EPYC, Intel Xeon).", "vibrations with outer waters by B3LYP-D4 in C-PCM water, in PySCF, 15 runs (37 to 55 atoms): 590 to 2,012 s each on 32 vCPUs (AMD EPYC, Intel Xeon).", "def2-TZVPD single points in PySCF, in three functionals in SMD water, 4 runs (53 to 55 atoms): 1,197 to 1,525 s each on 16 vCPUs (AMD EPYC, Intel Xeon).", "single point by B3LYP-D4 in C-PCM water, in PySCF (1 atoms): 10 s on 4 vCPUs (AMD EPYC).", "def2-TZVPD single points in PySCF, in three functionals in SMD water, 3 runs (37 atoms): 510 to 528 s each on 8 vCPUs (AMD EPYC)."]}